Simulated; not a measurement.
{"formula": "ThTc2Si2", "space_group": "I4/mmm", "property": "optical response and colour of a metal", "method": {"name": "r²SCAN", "program": "dft", "known_error": "In our tests on 21 metals, its reflectance near 633 nm missed the measured one by 4 percentage points in the median, but by 19 to 28 in copper, TiN and AuAl₂, and in an earlier test by 38 in VN."}, "notes": ["The spectrum is that of independent particles, without local fields or spin–orbit coupling. The free electrons' damping isn't calculated, but taken as 0.1 eV. The transitions between bands are smeared by 0.1 eV, and their lifetimes, which would smooth peaks and dips, are left out.", "A reflectance is a flat surface's at normal incidence, and the colour is that of its mirror reflection in daylight. They and ε are means over polarisations. The film is free-standing and has that mean ε, and the sunlight is AM1.5G. The sphere is far smaller than the wavelength, and a value for a range is a mean over photon energy. The dip is the lowest clear local minimum from 390 to 750 nm, and its place is only rough.", "The lowest plasmon is taken as the first energy at which ε₁ rises through zero with an ε₂ under 2, or under 5 if that zero is sharp. The strongest peak of energy loss can lie far higher."], "structure": {"cell": {"a": 4.28, "c": 9.713}, "sites": [["Th", "2a", 0, 0, 0], ["Tc", "4d", 0, 0.5, 0.25], ["Si", "4e", 0, 0, 0.3662]], "relaxed_in": "r²SCAN", "starting_structure": "a calculated one from the Materials Project"}, "values": {"unscreened_plasma_energy_of_free_electrons_eV": 4.43, "least_unscreened_plasma_energy_over_polarisations_eV": 4.06, "polarisation_of_plasmon_and_onset": "along c", "lowest_plasmon_eV": 6.37, "interband_onset_eV": null, "reflectance_percent": {"450 nm": 43, "550 nm": 39, "633 nm": 44, "650 nm": 46}, "permittivity_at_633_nm": {"ε1": 2.1, "ε2": 13}, "dip_in_reflectance": {"wavelength_nm": 570, "reflectance_percent": 38}, "interband_ε2": {"0.5 eV": 63, "0.75 eV": 38, "1 eV": 23, "1.25 eV": 18, "1.5 eV": 13, "2 eV": 12, "3 eV": 13, "5 eV": 9.8}, "colour_CIELAB": {"L*": 69, "a*": 3, "b*": -3, "C*": 4}, "sunlight_absorbed_by_an_opaque_piece_percent": 47, "daylight_through_a_10_nm_film_percent": 36, "width_of_hyperbolic_range_eV": 0.0, "absorption_of_a_small_sphere_in_water_um2_per_um3": {"400 to 700 nm": 14, "700 to 1350 nm": 7.7}, "mean_interband_ε2_from_800_to_2500_nm": 28}, "ground_state": {"method": "r²SCAN", "program": "dft", "energy_above_hull_meV_per_atom": 0, "magnetic_order": "none"}, "notes_on_the_results": {"notes": ["The free electrons' plasma energy is 4.43 eV (4.1 across c and 5.1 along c). The plasmon is given for light polarised along c, where the crystal conducts best. That polarisation's ε₁ first rises through zero at 1.99 eV, but with an ε₂ of 8.5 that is too damped to count as a plasmon. The lowest zero that is sharp, or has little loss, is the plasmon at 6.37 eV. By axis, the lowest plasmons are: none under 8 eV (a zero at 1.45 eV is too damped) across c and 6.37 eV (a zero at 1.99 eV is too damped) along c.", "Up to 8 eV, the mean ε₂ of the transitions between bands has a local peak of 16 at 3.6 eV. For light polarised along c, the ε₂ of the transitions between bands is already over 1 at 0.3 eV, the lowest energy that is looked at, so no onset is given. A clear window, in which it stays under 1 just above the plasmon, is looked for only where the plasmon lies under 5 eV.", "At 633 nm, by axis, ε is 3.4 + 16i across c and −0.45 + 8.6i along c. Depending on the polarisation, it reflects 46% across c and 41% along c, a contrast of 5 points.", "Between 0.5 and 5 eV, a small sphere of it in water absorbs with its most prominent peak at 2.04 eV, where its cross-section for each volume is 16 μm² per μm³ and ε is 0.75 + 8.2i for the polarisation that absorbs most. By 5 eV that cross-section has risen further, to 44. The sphere's plasmon needs ε₁ near −3.5 and a small ε₂.", "From 4.71 eV to 5.58 eV, ε₁ is negative for one polarisation and positive for another, and that is the widest of several such stretches. But to count as hyperbolic it has to be larger in size than ε₂ in both, and no such range is 0.05 eV wide. Within that stretch it comes nearest at 5.43 eV, where ε is 2.7 + 12i across c and −2.4 + 10i along c."]}, "run_times": {"this_property": ["r²SCAN single point with independent-particle optics (5 atoms, 600 k-points, 49 empty bands): 3.6 min on 4 vCPUs (AMD EPYC)."]}}